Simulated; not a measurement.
{"formula": "Ni7Zn6Ge2", "space_group": "Fd-3m", "property": "Raman spectrum", "method": {"name": "harmonic modes at Γ, from force constants by perturbation theory in r²SCAN", "program": "The DFT code, with our own scripts for the modes and their symmetries", "known_error": "In our tests on 8 metals, half of 23 measured Raman lines were met within 2.1%, but three were 13 to 15% off."}, "notes": ["The lines' areas aren't calculated.", "The k-points can move a metal's low modes far: in our tests a denser mesh raised one by half in one metal, and made a large imaginary one real in another."], "caution": "Some of these results are doubtful; see the notes after them.", "values": {"lines_allowed_by_symmetry": 10, "strongest_line_cm-1": null, "strongest_line_percent_of_area": null, "strongest_line_efficiency_1e-9_per_cm_per_sr": null, "total_efficiency_1e-9_per_cm_per_sr": null, "lines": [{"frequency_cm-1": 103, "symmetry": "T2g", "kinetic_energy_and_motion": "Zn 60%, Ni 40%"}, {"frequency_cm-1": 106, "symmetry": "Eg", "kinetic_energy_and_motion": "Ni 59%, Zn 41%"}, {"frequency_cm-1": 125, "symmetry": "A1g", "kinetic_energy_and_motion": "Zn 72%, Ni 28%"}, {"frequency_cm-1": 148, "symmetry": "T2g", "kinetic_energy_and_motion": "Ni 50%, Zn 50%"}, {"frequency_cm-1": 180, "symmetry": "T2g", "kinetic_energy_and_motion": "Ni 97%"}, {"frequency_cm-1": 203, "symmetry": "T2g", "kinetic_energy_and_motion": "Ni 94%"}, {"frequency_cm-1": 213, "symmetry": "T2g", "kinetic_energy_and_motion": "Ni 75%, Zn 25%"}, {"frequency_cm-1": 219, "symmetry": "A1g", "kinetic_energy_and_motion": "Ni 72%, Zn 28%"}, {"frequency_cm-1": 235, "symmetry": "T2g", "kinetic_energy_and_motion": "Zn 57%, Ni 43%"}, {"frequency_cm-1": 238, "symmetry": "Eg", "kinetic_energy_and_motion": "Zn 59%, Ni 41%"}], "optical_modes_by_where_symmetry_allows_them": {"Raman": "2A1g + 2Eg + 6T2g", "infrared": "9T1u", "neither Raman nor infrared": "4A2u + 4Eu + 3T1g + 5T2u"}}, "structure": {"origin_choice": 2, "cell": {"a": 11.364}, "sites": [["Ni", "8a", 0.125, 0.125, 0.125], ["Ni", "48f", 0.3754, 0.125, 0.125], ["Zn", "16c", 0, 0, 0], ["Zn", "32e", 0.2511, 0.2511, 0.2511], ["Ge", "16d", 0.5, 0.5, 0.5]], "relaxed_in": "r²SCAN", "starting_structure": "a calculated one from the Materials Project"}, "ground_state": {"method": "r²SCAN", "program": "dft", "energy_above_hull_meV_per_atom": 22, "magnetic_order": "none"}, "notes_on_the_results": {"notes": ["In r²SCAN the crystal has no gap, so any laser would be in resonance.", "A separate calculation of its harmonic spectrum, by frozen waves, found no imaginary mode at its own wavevectors."]}, "run_times": {"this_property": ["r²SCAN DFPT Γ-point phonons with their ground state (30 atoms, 6×6×6 k-mesh): 4.1 h on 16 vCPUs (Intel Xeon)."]}}